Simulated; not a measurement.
{"formula": "Y2ScRhGa3Sn2", "space_group": "Amm2", "property": "optical response and colour of a metal", "method": {"name": "r²SCAN", "program": "dft", "known_error": "In our tests on 21 metals, its reflectance near 633 nm missed the measured one by 4 percentage points in the median, but by 19 to 28 in copper, TiN and AuAl₂, and in an earlier test by 38 in VN."}, "notes": ["The spectrum is that of independent particles, without local fields or spin–orbit coupling. The free electrons' damping isn't calculated, but taken as 0.1 eV. The transitions between bands are smeared by 0.1 eV, and their lifetimes, which would smooth peaks and dips, are left out.", "A reflectance is a flat surface's at normal incidence, and the colour is that of its mirror reflection in daylight. They and ε are means over polarisations. The film is free-standing and has that mean ε, and the sunlight is AM1.5G. The sphere is far smaller than the wavelength, and a value for a range is a mean over photon energy. The dip is the lowest clear local minimum from 390 to 750 nm, and its place is only rough.", "The lowest plasmon is taken as the first energy at which ε₁ rises through zero with an ε₂ under 2, or under 5 if that zero is sharp. The strongest peak of energy loss can lie far higher. Over 8 eV ε₁ often grazes zero, so the plasmon can be many eV wide, and another zero could have counted. Its energy hasn't been tested against measurement."], "structure": {"cell": {"a": 4.272, "b": 12.098, "c": 7.307}, "sites": [["Y", "4d", 0, 0.1982, 0], ["Sc", "2a", 0, 0, 0.4264], ["Rh", "2a", 0, 0, 0.7866], ["Ga", "2b", 0.5, 0, 0.0082], ["Ga", "4e", 0.5, 0.1148, 0.6855], ["Sn", "4e", 0.5, 0.1565, 0.3]], "relaxed_in": "r²SCAN", "starting_structure": "a calculated one from the Open Quantum Materials Database"}, "values": {"unscreened_plasma_energy_of_free_electrons_eV": 2.97, "least_unscreened_plasma_energy_over_polarisations_eV": 2.87, "polarisation_of_plasmon_and_onset": "none, as they are those of the mean ε", "lowest_plasmon_eV": 14.4, "interband_onset_eV": null, "reflectance_percent": {"450 nm": 50, "550 nm": 52, "633 nm": 52, "650 nm": 52}, "permittivity_at_633_nm": {"ε1": 9.4, "ε2": 21}, "dip_in_reflectance": {"wavelength_nm": 440, "reflectance_percent": 50}, "interband_ε2": {"0.5 eV": 19, "0.75 eV": 13, "1 eV": 18, "1.25 eV": 24, "1.5 eV": 30, "2 eV": 21, "3 eV": 18, "5 eV": 8.6}, "colour_CIELAB": {"L*": 78, "a*": -2, "b*": 2, "C*": 3}, "sunlight_absorbed_by_an_opaque_piece_percent": 48, "daylight_through_a_10_nm_film_percent": 18, "width_of_hyperbolic_range_eV": 0.0, "absorption_of_a_small_sphere_in_water_um2_per_um3": {"400 to 700 nm": 11, "700 to 1350 nm": 3.5}, "mean_interband_ε2_from_800_to_2500_nm": 20}, "ground_state": {"method": "r²SCAN", "program": "dft", "energy_above_hull_meV_per_atom": 54, "magnetic_order": "none"}, "notes_on_the_results": {"notes": ["The free electrons' plasma energy is 2.97 eV (3.1 along a, 2.9 along b and 3.0 along c). The mean ε₁ first rises through zero at 0.60 eV, but with an ε₂ of 20 that is too damped to count as a plasmon. The lowest zero that is sharp, or has little loss, is the plasmon at 14.40 eV.", "Up to 8 eV, the mean ε₂ of the transitions between bands has a local peak of 30 at 1.5 eV. It is already over 1 at 0.3 eV, the lowest energy that is looked at, so no onset is given. A clear window, in which it stays under 1 just above the plasmon, is looked for only where the plasmon lies under 5 eV.", "At 633 nm, depending on the polarisation, it reflects 51% along a, 49% along b and 55% along c, a contrast of 5 points by the unrounded values.", "The absorption of a small sphere of it in water has no strong, clear peak between 0.5 and 5 eV, but rises to 61 μm² per μm³ by 5 eV. The sphere's plasmon needs ε₁ near −3.5 and a small ε₂.", "From 2.88 eV to 3.59 eV, ε₁ is negative for one polarisation and positive for another, and that is the widest of several such stretches. But to count as hyperbolic it has to be larger in size than ε₂ in both, and no such range is 0.05 eV wide. Within that stretch it comes nearest at 3.40 eV, where ε is 2.5 + 18i along a, −0.01 + 20i along b and −2.8 + 20i along c."]}, "run_times": {"this_property": ["r²SCAN single point with independent-particle optics (9 atoms, 300 k-points, 150-point k-mesh for the optics, 136 bands, k·p interpolation between the k-points): 2.1 min on 4 vCPUs (AMD EPYC)."]}}